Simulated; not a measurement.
{"material": "amorphous SiO₂/largely crystalline HfO₂ with an oxide layer of Ac", "family": "dipole layers between amorphous silica and largely crystalline hafnia", "design": {"dopant": "Ac", "codopant": null, "share": 50}, "added_cations_1e14_per_cm2": {"Ac": 7.26}, "method": "Learned potentials made this structure. NEP89 quenched the two films, and PET-MAD relaxed them, and then, with every mass set to 25 u, melted the middle of the stack at 5000 K, held it at 3200 K for 4.5 ps, cooled it to 1400 K in 9 ps and then to 100 K, and relaxed it. r²SCAN at 500 eV (PAW, Γ point, dipole correction) then relaxed it for up to 12 steps, towards 0.12 eV/Å. Atoms tagged 0 stayed where the potentials put them, and those tagged 2 moved as one body. The undoped stacks' and crystalline oxides' values were calculated beforehand in the DFT code, with the same PAW files. A threshold shift is the vacuum step of a blank, which is the same stack with a layer of HfO₂, less this stack's.", "check_against_measurements": "This method missed its check: for six elements, differences between mean shifts were 0.32 V off, where 0.25 was allowed and predicting no change gives 0.44. That supports a large change's direction, and not its size. The other quantities are unchecked. No measured shift was compared for Ac.", "limits": "There is no silicon channel, gate metal or fixed charge, and the layer was put at the interface by hand. The potentials have no explicit long-range electrostatics. PET-MAD's energies favour large dipoles more than r²SCAN's do, so it probably exaggerates differences between layers. The slab's free faces can set its gap. The melt's height is fixed by an assumed volume for each oxide, which the added thickness mostly repeats.", "note": "This is one small glass. Its step scatters from glass to glass by 0.6 to 1.2 V, depending on the layer, so only the mean of many is a prediction. A state's shares are as the DFT code divides it among the atoms, and another division would give other shares.", "zero_of_the_shifts": "The blank only adds HfO₂ to HfO₂, which should shift nothing, yet its vacuum step lies 0.26 ± 0.05 V from that of the stack with no layer, for an unknown cause. So the zero of these shifts is unsure by about that much, and those from the blank were mostly more negative than the measured ones.", "threshold_shift_of_all_cells_V": {"mean": -0.705, "standard_error": 0.076, "cells": 128, "mean_from_the_stack_with_no_layer": -0.44}, "r2SCAN": {"vacuum_step_hafnia_less_silica_eV": -0.994, "slab_gap_eV": 4.181, "highest_filled_state_shares": {"Si": 0.01, "O": 0.92, "Hf": 0.01, "Ac": 0.06}, "lowest_empty_state_shares": {"Si": 0.0, "O": 0.41, "Hf": 0.59, "Ac": 0.01}, "threshold_shift_V": -0.273, "largest_force_left_eV_per_angstrom": 0.109, "dopants": {"Ac": {"effective_coordination_number": 5.33, "oxygen_bond_angstrom": 2.517, "share_of_its_oxygens_on_Si": 0.55, "share_of_its_oxygens_on_Hf": 0.41}}, "Si_O_Si_bridges": 42, "oxygens_on_one_Si": 12, "O_O_bonds": 0}, "structure_from_the_learned_potentials": {"cell_angstrom": [10.5, 10.5, 30.0], "elements": "Si O Si O O O O O O Si O O Si O O O Si O O O Si O O O Si O O O O O Si O Si Si Si Si Si Si O O O O O Si Si O O O Si O O Si O Si Si O O Si O Si O O O O Si O O O O O Si O O O O Hf O O O O Hf O O Hf O Hf Hf O O O O O Hf O Hf O Hf O Hf Hf Hf O Hf O Hf O Hf O Hf O O Hf O O Hf O Hf O O O O O O Hf Hf Hf Hf O O O O Hf O O O O O O O O O Hf O O Ac O O O O O O O O Ac Ac Ac O O Ac Ac O Ac O Ac", "tags": "11010110011110111000000011111010111100011100100100101001100110111001000112222112122212121111211211121212221122211211221112111221122222221111221211111111111111111111", "positions_angstrom": [[8.881, 2.763, 15.806], [3.017, 5.65, 14.965], [9.562, 9.841, 6.677], [10.473, 8.839, 12.174], [8.583, 8.67, 6.069], [1.641, 4.717, 12.035], [2.095, 0.176, 15.24], [3.155, 3.699, 8.232], [9.185, 4.072, 5.972], [2.212, 5.985, 11.213], [3.91, 10.444, 10.323], [3.466, 0.108, 12.985], [8.142, 8.186, 9.768], [2.905, 9.26, 7.964], [3.922, 7.953, 9.788], [5.856, 3.614, 10.048], [3.046, 9.312, 9.532], [1.441, 1.63, 7.667], [7.373, 2.01, 6.151], [2.531, 6.176, 7.682], [7.741, 3.559, 6.603], [5.068, 5.57, 7.961], [2.299, 7.861, 5.741], [6.284, 1.317, 8.423], [4.527, 10.284, 11.814], [1.212, 3.034, 9.982], [9.716, 8.533, 9.603], [4.813, 4.168, 12.463], [4.71, 9.807, 15.183], [8.574, 0.166, 7.693], [3.599, 0.375, 14.658], [7.752, 3.458, 8.258], [4.499, 7.409, 11.17], [6.888, 2.565, 9.312], [5.795, 4.662, 11.303], [7.415, 0.421, 11.363], [7.122, 0.737, 7.166], [2.515, 6.272, 6.064], [0.587, 4.054, 7.687], [5.849, 0.692, 11.895], [7.305, 4.672, 11.978], [3.231, 5.416, 10.085], [2.121, 0.061, 5.763], [1.067, 1.28, 6.098], [8.664, 5.617, 11.685], [4.037, 5.784, 5.587], [10.129, 0.573, 5.764], [1.62, 9.362, 10.242], [3.575, 5.255, 8.516], [0.416, 9.106, 7.188], [5.588, 6.268, 10.987], [7.108, 8.424, 6.767], [0.553, 2.546, 12.549], [5.492, 5.781, 6.401], [1.964, 9.177, 6.638], [7.473, 9.471, 10.581], [5.02, 8.691, 12.05], [1.657, 3.068, 8.404], [7.347, 8.009, 8.327], [0.546, 3.61, 11.354], [8.19, 6.76, 10.591], [6.373, 9.893, 6.608], [3.258, 6.872, 12.129], [1.01, 6.871, 10.656], [0.395, 8.404, 10.719], [0.985, 2.749, 5.389], [1.237, 5.369, 5.516], [7.725, 1.758, 10.455], [6.233, 7.219, 6.135], [6.572, 4.59, 6.075], [0.334, 4.105, 6.086], [9.148, 6.251, 13.057], [6.949, 7.77, 15.163], [2.549, 8.04, 22.79], [0.786, 3.106, 24.605], [4.298, 6.926, 23.077], [6.043, 5.52, 22.591], [3.654, 4.038, 17.441], [2.756, 1.359, 18.66], [7.802, 0.3, 24.542], [6.207, 0.158, 20.38], [4.294, 3.11, 24.604], [0.792, 0.297, 24.548], [4.291, 1.675, 23.079], [7.6, 4.128, 20.529], [0.798, 6.923, 23.084], [9.465, 5.15, 20.544], [7.79, 3.109, 24.601], [5.418, 9.276, 19.211], [8.471, 8.457, 17.56], [7.85, 9.467, 20.471], [10.296, 9.084, 19.611], [9.54, 4.259, 24.178], [9.322, 1.047, 18.597], [6.083, 5.381, 20.453], [2.536, 0.263, 22.593], [9.508, 0.254, 20.434], [2.528, 6.381, 18.736], [7.85, 2.696, 19.061], [2.54, 4.258, 24.179], [2.586, 0.291, 20.356], [6.042, 2.791, 22.784], [4.153, 7.794, 18.978], [4.29, 5.55, 24.545], [0.788, 1.673, 23.076], [4.304, 8.358, 24.605], [8.696, 7.909, 19.385], [2.241, 3.674, 19.712], [6.043, 4.26, 24.173], [7.797, 8.359, 24.603], [6.048, 8.043, 22.782], [2.122, 6.094, 16.712], [9.813, 3.374, 19.802], [9.541, 5.519, 22.598], [2.555, 5.434, 20.513], [4.426, 4.232, 20.632], [9.551, 9.511, 24.174], [9.551, 8.041, 22.79], [5.957, 5.004, 15.427], [4.343, 1.302, 20.798], [2.659, 9.114, 19.38], [0.802, 8.356, 24.611], [4.178, 7.057, 16.93], [4.102, 2.883, 19.15], [5.254, 5.186, 17.219], [7.793, 1.675, 23.072], [6.05, 9.508, 24.174], [7.818, 6.67, 20.916], [6.342, 1.308, 18.754], [6.045, 0.266, 22.591], [7.789, 5.552, 24.55], [7.798, 6.926, 23.078], [4.294, 0.3, 24.547], [2.539, 2.787, 22.793], [9.546, 0.266, 22.587], [2.534, 5.515, 22.595], [0.832, 1.123, 20.855], [5.874, 6.465, 18.748], [6.004, 3.848, 18.574], [0.752, 6.197, 20.981], [0.792, 5.548, 24.555], [2.549, 9.508, 24.179], [7.834, 1.493, 20.898], [9.54, 2.793, 22.785], [7.125, 9.922, 16.287], [10.355, 2.064, 15.665], [8.237, 0.565, 12.709], [9.451, 9.675, 15.395], [4.069, 1.949, 14.749], [8.691, 3.376, 17.32], [9.456, 6.131, 18.851], [7.659, 1.692, 15.575], [9.718, 4.501, 11.069], [0.475, 9.588, 17.102], [2.134, 3.529, 14.385], [6.371, 3.039, 13.961], [4.232, 6.824, 20.834], [8.614, 3.966, 14.758], [10.422, 0.242, 13.519], [0.709, 2.808, 18.044], [0.984, 4.545, 16.35], [4.789, 7.335, 14.494], [0.813, 7.454, 16.247], [8.924, 6.459, 15.335]]}, "structure_after_r2SCAN": {"cell_angstrom": [10.5, 10.5, 30.0], "elements": "Si O Si O O O O O O Si O O Si O O O Si O O O Si O O O Si O O O O O Si O Si Si Si Si Si Si O O O O O Si Si O O O Si O O Si O Si Si O O Si O Si O O O O Si O O O O O Si O O O O Hf O O O O Hf O O Hf O Hf Hf O O O O O Hf O Hf O Hf O Hf Hf Hf O Hf O Hf O Hf O Hf O O Hf O O Hf O Hf O O O O O O Hf Hf Hf Hf O O O O Hf O O O O O O O O O Hf O O Ac O O O O O O O O Ac Ac Ac O O Ac Ac O Ac O Ac", "tags": "11010110011110111000000011111010111100011100100100101001100110111001000112222112122212121111211211121212221122211211221112111221122222221111221211111111111111111111", "positions_angstrom": [[9.444, 2.385, 15.773], [3.576, 5.345, 14.877], [9.562, 9.841, 6.677], [10.437, 8.699, 12.049], [8.583, 8.67, 6.069], [1.694, 4.655, 12.025], [2.552, -0.133, 15.331], [3.155, 3.699, 8.232], [9.185, 4.072, 5.972], [2.213, 5.933, 11.198], [4.004, 10.339, 10.311], [3.639, -0.043, 12.969], [8.21, 8.096, 9.741], [2.905, 9.26, 7.964], [4.011, 7.848, 9.725], [5.871, 3.527, 10.076], [3.125, 9.216, 9.526], [1.441, 1.63, 7.667], [7.373, 2.01, 6.151], [2.531, 6.176, 7.682], [7.741, 3.559, 6.603], [5.068, 5.57, 7.961], [2.299, 7.861, 5.741], [6.284, 1.317, 8.423], [4.679, 10.146, 11.78], [1.282, 2.983, 9.968], [9.776, 8.399, 9.473], [4.98, 3.901, 12.596], [5.119, 9.427, 15.007], [8.574, 0.166, 7.693], [4.009, 0.058, 14.651], [7.752, 3.458, 8.258], [4.512, 7.299, 11.145], [6.924, 2.53, 9.321], [5.854, 4.494, 11.4], [7.574, 0.353, 11.333], [7.122, 0.737, 7.166], [2.515, 6.272, 6.064], [0.587, 4.054, 7.687], [6.004, 0.558, 11.865], [7.406, 4.548, 11.942], [3.271, 5.379, 10.088], [2.121, 0.061, 5.763], [1.067, 1.28, 6.098], [8.755, 5.492, 11.604], [4.037, 5.784, 5.587], [10.129, 0.573, 5.764], [1.695, 9.225, 10.231], [3.575, 5.255, 8.516], [0.416, 9.106, 7.188], [5.566, 6.097, 11.149], [7.108, 8.424, 6.767], [0.758, 2.386, 12.489], [5.492, 5.781, 6.401], [1.964, 9.177, 6.638], [7.629, 9.403, 10.571], [5.152, 8.557, 11.959], [1.657, 3.068, 8.404], [7.347, 8.009, 8.327], [0.63, 3.508, 11.37], [8.221, 6.643, 10.52], [6.373, 9.893, 6.608], [3.22, 6.874, 12.085], [1.011, 6.739, 10.539], [0.427, 8.28, 10.625], [0.985, 2.749, 5.389], [1.237, 5.369, 5.516], [7.814, 1.697, 10.397], [6.233, 7.219, 6.135], [6.572, 4.59, 6.075], [0.334, 4.105, 6.086], [9.312, 6.098, 12.939], [7.396, 7.537, 15.015], [3.31, 7.32, 22.708], [1.547, 2.386, 24.524], [5.059, 6.206, 22.995], [6.804, 4.8, 22.51], [4.641, 3.457, 17.339], [3.656, 0.72, 18.555], [8.563, -0.421, 24.46], [6.88, -0.366, 20.316], [5.055, 2.39, 24.522], [1.553, -0.423, 24.466], [5.052, 0.955, 22.997], [8.424, 3.519, 20.586], [1.559, 6.203, 23.002], [10.258, 4.612, 20.412], [8.55, 2.389, 24.52], [6.064, 8.847, 19.048], [8.908, 7.862, 17.34], [8.441, 8.839, 20.389], [10.764, 8.371, 19.384], [10.301, 3.539, 24.097], [9.927, 0.437, 18.542], [6.886, 4.769, 20.35], [3.297, -0.457, 22.512], [10.179, -0.476, 20.322], [3.349, 5.748, 18.693], [8.642, 2.199, 19.048], [3.301, 3.538, 24.097], [3.346, -0.286, 20.247], [6.802, 2.071, 22.702], [4.882, 7.24, 18.969], [5.051, 4.83, 24.463], [1.549, 0.953, 22.995], [5.065, 7.638, 24.524], [9.068, 7.27, 19.166], [3.039, 3.02, 19.542], [6.804, 3.54, 24.091], [8.558, 7.639, 24.521], [6.809, 7.323, 22.7], [2.777, 5.603, 16.677], [10.617, 2.846, 19.666], [10.302, 4.799, 22.516], [3.361, 4.723, 20.406], [5.238, 3.578, 20.496], [10.312, 8.791, 24.093], [10.312, 7.321, 22.708], [6.715, 4.757, 15.381], [5.078, 0.653, 20.837], [3.37, 8.446, 19.495], [1.563, 7.636, 24.529], [4.886, 6.575, 16.928], [5.007, 2.276, 18.954], [6.061, 4.812, 17.176], [8.554, 0.955, 22.991], [6.812, 8.788, 24.092], [8.562, 6.044, 20.884], [6.856, 1.01, 18.815], [6.806, -0.454, 22.51], [8.55, 4.831, 24.469], [8.558, 6.206, 22.996], [5.055, -0.421, 24.465], [3.3, 2.067, 22.712], [10.307, -0.454, 22.505], [3.295, 4.795, 22.514], [1.532, 0.395, 20.711], [6.773, 6.098, 18.743], [6.945, 3.527, 18.542], [1.549, 5.526, 20.889], [1.553, 4.828, 24.474], [3.31, 8.788, 24.097], [8.574, 0.845, 20.824], [10.301, 2.073, 22.703], [7.541, 9.536, 16.229], [10.856, 1.612, 15.548], [8.432, 0.597, 12.649], [9.862, 9.227, 15.257], [4.601, 1.59, 14.723], [9.422, 2.899, 17.316], [10.022, 5.585, 18.729], [8.158, 1.361, 15.575], [9.776, 4.334, 11.006], [0.889, 9.078, 16.954], [2.776, 3.231, 14.106], [6.942, 2.653, 13.899], [5.034, 6.162, 20.773], [9.17, 3.596, 14.738], [10.721, 0.062, 13.466], [1.499, 2.11, 17.869], [1.874, 3.923, 16.346], [5.331, 6.951, 14.344], [1.367, 6.872, 16.27], [9.338, 6.178, 15.278]]}, "run_times": ["melt and quench of 2 cells with the learned potential PET-MAD, 64 runs (164 atoms): 2,915 to 5,634 s each on 4 vCPUs (AMD EPYC, Intel Xeon).", "r²SCAN relaxation, 128 runs (164 atoms): 361 to 2,056 s each on 16 vCPUs (AMD EPYC, Intel Xeon).", "HSE06 single point, 4 runs (164 atoms): 862 to 1,192 s each on 16 vCPUs (AMD EPYC)."]}